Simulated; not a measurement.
{"formula": "Ru2ZnGa2", "space_group": "P4/mbm", "property": "electric field gradients and quadrupole couplings", "method": {"name": "r²SCAN", "program": "dft", "known_error": "In our tests on 74 crystals, 83 quadrupole couplings of various elements lay typically 10% from the measured ones, and within 25% four times in five, though small ones can be far off."}, "notes": ["The gradients are for atoms at rest. Vzz is the tensor's principal value of largest size. A coupling is the size of eQVzz/h, for the isotope's tabulated quadrupole moment Q (Stone, IAEA, INDC(NDS)-0833, 2021)."], "caution": "Some of these results are doubtful; see the notes after them.", "values": {"sites": {"Ru": {"Vzz_1e21_V_per_m2": 1.93, "asymmetry": 0.05, "isotope": "101Ru", "quadrupole_coupling_size_MHz": 21.5, "highest_NQR_line_MHz": 6.45}, "Zn": {"Vzz_1e21_V_per_m2": 10.9, "asymmetry": 0.0, "isotope": "67Zn", "quadrupole_coupling_size_MHz": 32.1, "highest_NQR_line_MHz": 9.62}, "Ga": {"Vzz_1e21_V_per_m2": 4.17, "asymmetry": 0.38, "Vzz_axis": "at right angles to c", "isotope": "69Ga", "quadrupole_coupling_size_MHz": 17.2, "highest_NQR_line_MHz": 8.83}}}, "structure": {"cell": {"a": 6.688, "c": 3.25}, "sites": [["Ru", "4g", 0.1514, 0.6514, 0], ["Zn", "2a", 0, 0, 0], ["Ga", "4h", 0.3523, 0.8523, 0.5]], "relaxed_in": "r²SCAN", "starting_structure": "a calculated one from the Alexandria database"}, "ground_state": {"method": "r²SCAN", "program": "dft", "energy_above_hull_meV_per_atom": 46, "magnetic_order": "none"}, "notes_on_the_results": {"notes": ["By Löwdin's projections, Ga's p orbital along the axis of Vzz holds 0.77 electrons, and the two across it 0.76 each on average. These counts move charge from anions to cations, so they compare only between sites with like neighbours, and to about 0.03 electron. In our tests an imbalance of under 0.2 electron followed the gradient poorly.", "At Ru and Zn, a coarser mesh of k-points may change the gradient by up to a quarter, or by 0.04 × 10²¹ V/m² where it is small.", "The remaining notes are on the crystal's structure and ground state.", "The ground state's bands, in r²SCAN, touch or overlap only slightly, and that functional can close a real gap."]}, "run_times": {"this_property": ["r²SCAN single point with electric field gradients (10 atoms, 2,592 k-points): 22 s on 16 vCPUs (AMD EPYC).", "r²SCAN single point with electric field gradients (10 atoms, 1,274 k-points): 32 s on 4 vCPUs (AMD EPYC).", "r²SCAN single point (10 atoms, 648 k-points): 26 s on 4 vCPUs (AMD EPYC).", "Together these used 9.7 vCPU-minutes."]}}